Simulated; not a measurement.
{"formula": "KYbW2O8", "space_group": "P-1", "property": "the optical frequencies, with the atoms that move in each", "method": {"name": "lattice dynamics at Γ, starting from the crystal as relaxed in revPBE+D3", "program": "our DFT code", "run_in": "revPBE+D3", "as_run": ["Our DFT code calculated the vibrations at Γ by perturbation theory in revPBE+D3, for the relaxed crystal, in its magnetic order."], "in_general": "The harmonic frequencies at the zone centre of the primitive cell are calculated in the ground state's own method and magnetic order, for a metal or an insulator. They leave out the longitudinal shift, anharmonicity and the rest of the zone, so they can't show that a crystal is stable. Against 15 or more crystals' measurements, r²SCAN's and HSE06's highest frequency was typically 2 or 3% off, more if soft. Our DFT code gives the force constants, or VASP the forces on displaced atoms, from which our own scripts take them. The scripts impose the crystal's symmetry and the acoustic sum rule, and find the modes.", "caveats": ["The ground state's runs didn't search the filling of the open d or f shell, so a state of lower energy, perhaps with a gap, may have been missed."]}, "notes": ["Our DFT code calculated the vibrations at Γ by perturbation theory in revPBE+D3, for the relaxed crystal, in its magnetic order."], "values": {"lowest_optical_vibration_at_Γ_in_cm⁻¹": 64, "highest_vibration_at_Γ_without_the_longitudinal_shift_in_cm⁻¹": 906}, "structure": {"cell": {"a": 7.361, "b": 7.561, "c": 7.594, "alpha": 61.69, "beta": 87.63, "gamma": 61.77}, "sites": [["K", "2i", 0.2038, 0.2469, 0.3028], ["Yb", "2i", 0.2449, 0.7384, 0.2907], ["W", "2i", 0.2969, 0.2334, 0.8083], ["W", "2i", 0.3003, 0.7357, 0.807], ["O", "2i", 0.0341, 0.3149, 0.7118], ["O", "2i", 0.048, 0.8868, 0.8598], ["O", "2i", 0.2208, 0.8027, 0.551], ["O", "2i", 0.2285, 0.4434, 0.8856], ["O", "2i", 0.3665, 0.9693, 0.0838], ["O", "2i", 0.3835, 0.9444, 0.7377], ["O", "2i", 0.3846, 0.3701, 0.5747], ["O", "2i", 0.4055, 0.5392, 0.1258]], "relaxed_in": "revPBE+D3", "starting_structure": "a calculated one from the Materials Project"}, "notes_on_the_results": {"notes": ["Optical vibrations at Γ in cm⁻¹, each with the element that has the largest share of its kinetic energy: 64 (45% W), 81 (79% W), 91 (58% Yb), 96 (51% W), 99 (41% W), 99 (44% Yb), 104 (51% K), 106 (54% Yb), 112 (45% W), 116 (59% K), 118 (77% K), 125 (61% K), 133 (49% K), 136 (69% W), 147 (56% O), 151 (67% K), 152 (45% K), 155 (64% O), 163 (46% W), 175 (56% O), 177 (33% O), 185 (42% W), 198 (88% O), 205 (57% O), 205 (46% W), 221 (82% O), 224 (96% O), 246 (69% O), 255 (89% O), 260 (82% O), 268 (92% O), 272 (96% O), 284 (98% O), 285 (97% O), 295 (95% O), 303 (89% O), 307 (96% O), 330 (95% O), 332 (95% O), 334 (88% O), 344 (87% O), 357 (94% O), 360 (94% O), 376 (92% O), 388 (89% O), 400 (97% O), 401 (97% O), 413 (97% O), 422 (98% O), 424 (90% O), 432 (99% O), 498 (100% O), 502 (100% O), 528 (93% O), 573 (91% O), 606 (98% O), 668 (97% O), 710 (95% O), 712 (94% O), 726 (94% O), 732 (95% O), 751 (93% O), 763 (92% O), 782 (91% O), 793 (91% O), 854 (99% O), 871 (97% O), 896 (98% O), 906 (97% O).", "Each element's frequency in cm⁻¹, if one of its atoms moved in every primitive cell, all in step, with the other atoms held, as a root mean square over sites and directions: K 129, Yb 130, W 255 and O 498. The root mean square of all the frequencies at Γ, with the three acoustic ones as zero, is 423 cm⁻¹."]}, "run_times": {"this_calculation": ["Our DFT code, revPBE+D3 DFPT Γ-point phonons with their ground state (24 atoms, 7×7×7 k-mesh, spin-polarised): 18 h on 16 vCPUs (AMD EPYC)."]}}